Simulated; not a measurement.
{"formula": "BN", "space_group": "R3m", "property": "Bader charges", "method": {"name": "r²SCAN+rVV10, with Bader's analysis of the density", "program": "our DFT code", "known_error": "In our tests on over 100 crystals, our DFT code's and VASP's mean charges of an element differed by 0.01 e in the median, and by about 0.3 e at most, in perchlorates, where our DFT code's match a calculation with all the electrons."}, "notes": ["A Bader charge is not an oxidation state: in a salt it's usually smaller, and in an alloy it also counts how the atoms share the space.", "Our own script averages the atoms' charges, and gives any maximum of the density on a bond between two like atoms of a non-metal or metalloid to those atoms.", "The remaining notes are on the crystal's structure and ground state.", "The gap in r²SCAN+rVV10 is typically 20 to 30% too narrow, by our tests."], "values": {"mean_charges_e": {"B": 2.3, "N": -2.3}, "mean_basin_volumes_Å3": {"B": 1.9, "N": 15.8}}, "structure": {"cell": {"a": 2.5, "c": 9.759}, "sites": [["B", "3a", 0, 0, 0], ["N", "3a", 0, 0, 0.333]], "relaxed_in": "r²SCAN+rVV10", "starting_structure": "a calculated one from the Materials Project"}, "ground_state": {"method": "r²SCAN+rVV10", "program": "our DFT code", "energy_above_hull_meV_per_atom": 0, "magnetic_order": "none"}, "run_times": {"this_property": ["Our DFT code, r²SCAN+rVV10 single point with Bader charges (2 atoms, 2,560 k-points): 4 s on 4 vCPUs (AMD EPYC)."]}}